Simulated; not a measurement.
{"formula": "Ca2Si5N8", "space_group": "Cc", "property": "effective masses", "method": {"name": "r²SCAN without spin–orbit coupling or phonons, as the bare bands' conductivity masses, averaged over each edge's carriers at 300 K", "program": "The DFT code and BoltzTraP2 26.3.1"}, "notes": ["A carrier's mass is the harmonic mean over directions.", "The distance to the next band is the least at one k-point, among the states within 0.1 eV of the edge.", "Coordinates of k are in the reciprocal axes of the conventional cell.", "The remaining notes are on the crystal's structure and ground state.", "The gap in r²SCAN is typically 20 to 30% too narrow, by our tests."], "caution": "Some of these results are doubtful; see the notes after them.", "structure": {"cell": {"a": 14.339, "b": 5.6, "c": 9.678, "beta": 112}, "sites": [["Ca", "4a", 0, 0.2361, 0], ["Ca", "4a", 0.1093, 0.2465, 0.6957], ["Si", "4a", 0.0571, 0.1942, 0.3511], ["Si", "4a", 0.2538, 0.0034, 0.0609], ["Si", "4a", 0.2551, 0.2904, 0.3158], ["Si", "4a", 0.3549, 0.4976, 0.124], ["Si", "4a", 0.3618, 0.208, 0.866], ["N", "4a", 0.1283, 0.01, 0.4946], ["N", "4a", 0.1306, 0.3437, 0.271], ["N", "4a", 0.2948, 0.2581, 0.1675], ["N", "4a", 0.2949, 0.0169, 0.4137], ["N", "4a", 0.3028, 0.2475, 0.6736], ["N", "4a", 0.3331, 0.486, 0.9328], ["N", "4a", 0.4803, 0.4969, 0.7156], ["N", "4a", 0.4861, 0.1395, 0.9276]], "relaxed_in": "r²SCAN", "starting_structure": "a calculated one from the Materials Project"}, "values": {"electron_mass_mₑ": 0.6, "electron_masses_by_direction_mₑ": {"at 24° from a": 0.53, "along b": 0.62, "at 24° from the normal to the ab plane": 0.65}, "electron_density_of_states_mass_mₑ": 0.58, "effective_density_of_conduction_states_at_300_K_per_cm3": 1.1e+19, "conduction_bottom_at": "Γ", "distance_to_the_next_conduction_band_eV": 0.6, "hole_mass_mₑ": 3.6, "hole_masses_by_direction_mₑ": {"along b": 2.9, "at 7° from the normal to the ab plane": 3.6, "at 7° from a": 4.7}, "hole_density_of_states_mass_mₑ": 5.9, "effective_density_of_valence_states_at_300_K_per_cm3": 3.6e+20, "valence_top_at": "near k = (1, 0.37, 0)", "distance_to_the_next_valence_band_eV": 0.16}, "ground_state": {"method": "r²SCAN", "program": "dft", "energy_above_hull_meV_per_atom": 0, "magnetic_order": "none"}, "notes_on_the_results": {"on_the_method": {"known_error": "We have no test on bands as narrow as its holes', whose masses depend strongly on the functional, and whose real carriers often hop as small polarons, while in our tests the electrons' masses of 12 semiconductors were 8% off HSE06's."}}, "run_times": {"this_property": ["r²SCAN single point with band energies, 5 runs (30 atoms, 30 k-points): from 16 s (bands at 53 k-points) to 76 s (bands at 186 k-points) on 16 vCPUs, summing to 4.6 min.", "BoltzTraP2, band interpolation and Boltzmann transport (30 atoms, 5 bands, 500 irreducible k-points): 5 s on 4 vCPUs (AMD EPYC).", "Together these used 74 vCPU-minutes."]}}